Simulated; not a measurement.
{"formula": "Pb2TiO(AsO4)2", "space_group": "P2_1/c", "property": "electric field gradients and quadrupole couplings", "method": {"name": "r²SCAN", "program": "dft", "known_error": "In our tests on 74 crystals, 83 quadrupole couplings of various elements lay typically 10% from the measured ones, and within 25% four times in five, though small ones can be far off."}, "notes": ["The gradients are for atoms at rest. Vzz is the tensor's principal value of largest size. A coupling is the size of eQVzz/h, for the isotope's tabulated quadrupole moment Q (Stone, IAEA, INDC(NDS)-0833, 2021). A site's number counts its element's sites in the structure's order.", "Spin–orbit coupling is left out, which can move the gradients at and beside Pb. In our tests it moved some heavy elements' by next to nothing, and Bi's in Bi₂Se₃ by over half.", "We haven't compared a gradient at Pb1 and Pb2 with measurement, so the known error doesn't cover it.", "The remaining notes are on the crystal's structure and ground state.", "The gap in r²SCAN is typically 20 to 30% too narrow, by our tests."], "caution": "Some of these results are doubtful; see the notes after them.", "values": {"sites": {"Pb1": {"Vzz_1e21_V_per_m2": 14.0, "asymmetry": 0.2}, "Pb2": {"Vzz_1e21_V_per_m2": -15.3, "asymmetry": 0.42}, "Ti": {"Vzz_1e21_V_per_m2": -7.34, "asymmetry": 0.08, "isotope": "49Ti", "quadrupole_coupling_size_MHz": 43.8, "highest_NQR_line_MHz": 9.38}, "As1": {"Vzz_1e21_V_per_m2": -8.79, "asymmetry": 0.97, "isotope": "75As", "quadrupole_coupling_size_MHz": 66.1, "highest_NQR_line_MHz": 37.9}, "As2": {"Vzz_1e21_V_per_m2": -5.29, "asymmetry": 0.68, "Vzz_axis": "at 22° to its shortest bond (to O)", "isotope": "75As", "quadrupole_coupling_size_MHz": 39.8, "highest_NQR_line_MHz": 21.4}, "O1": {"Vzz_1e21_V_per_m2": 13.5, "asymmetry": 0.22, "isotope": "17O", "quadrupole_coupling_size_MHz": 8.34, "highest_NQR_line_MHz": 2.48}, "O2": {"Vzz_1e21_V_per_m2": 12.2, "asymmetry": 0.08, "isotope": "17O", "quadrupole_coupling_size_MHz": 7.55, "highest_NQR_line_MHz": 2.26}, "O3": {"Vzz_1e21_V_per_m2": 13.2, "asymmetry": 0.25, "isotope": "17O", "quadrupole_coupling_size_MHz": 8.17, "highest_NQR_line_MHz": 2.42}, "O4": {"Vzz_1e21_V_per_m2": 10.4, "asymmetry": 0.26, "isotope": "17O", "quadrupole_coupling_size_MHz": 6.41, "highest_NQR_line_MHz": 1.9}, "O5": {"Vzz_1e21_V_per_m2": 2.34, "asymmetry": 0.38, "isotope": "17O", "quadrupole_coupling_size_MHz": 1.45, "highest_NQR_line_MHz": 0.423}, "O6": {"Vzz_1e21_V_per_m2": 11.7, "asymmetry": 0.28, "isotope": "17O", "quadrupole_coupling_size_MHz": 7.22, "highest_NQR_line_MHz": 2.13}, "O7": {"Vzz_1e21_V_per_m2": 12.6, "asymmetry": 0.39, "isotope": "17O", "quadrupole_coupling_size_MHz": 7.78, "highest_NQR_line_MHz": 2.27}, "O8": {"Vzz_1e21_V_per_m2": 13.3, "asymmetry": 0.25, "isotope": "17O", "quadrupole_coupling_size_MHz": 8.22, "highest_NQR_line_MHz": 2.44}, "O9": {"Vzz_1e21_V_per_m2": 12.6, "asymmetry": 0.24, "isotope": "17O", "quadrupole_coupling_size_MHz": 7.78, "highest_NQR_line_MHz": 2.31}}}, "structure": {"cell": {"a": 6.849, "b": 16.609, "c": 7.274, "beta": 113.54}, "sites": [["Pb", "4e", 0.2227, 0.0593, 0.4521], ["Pb", "4e", 0.2652, 0.6229, 0.5637], ["Ti", "4e", 0.2392, 0.2447, 0.7147], ["As", "4e", 0.235, 0.0776, 0.9812], ["As", "4e", 0.2614, 0.6623, 0.0332], ["O", "4e", 0.0091, 0.0379, 0.8191], ["O", "4e", 0.064, 0.7164, 0.851], ["O", "4e", 0.1574, 0.6038, 0.1588], ["O", "4e", 0.1698, 0.1408, 0.1374], ["O", "4e", 0.2362, 0.2135, 0.4835], ["O", "4e", 0.3406, 0.1357, 0.849], ["O", "4e", 0.3891, 0.6046, 0.9248], ["O", "4e", 0.4046, 0.0132, 0.1407], ["O", "4e", 0.4408, 0.7303, 0.1842]], "relaxed_in": "r²SCAN", "starting_structure": "a calculated one from the Materials Project"}, "ground_state": {"method": "r²SCAN", "program": "dft", "energy_above_hull_meV_per_atom": 0, "magnetic_order": "none"}, "notes_on_the_results": {"notes": ["By Löwdin's projections, As1's p orbital along the axis of Vzz holds 0.67 electrons, and the two across it 0.67 each on average; As2's p orbital along the axis of Vzz holds 0.67 electrons, and the two across it 0.66 each on average. These counts move charge from anions to cations, so they compare only between sites with like neighbours, and to about 0.03 electron. In our tests an imbalance of under 0.2 electron followed the gradient poorly.", "Where the asymmetry is near 1, Vzz's sign and axis say little."]}, "run_times": {"this_property": ["r²SCAN single point with electric field gradients (56 atoms, 60 k-points): 40 s on 16 vCPUs (AMD EPYC).", "r²SCAN single point (56 atoms, 60 k-points): 60 s on 16 vCPUs (AMD EPYC).", "Together these used 27 vCPU-minutes."]}}